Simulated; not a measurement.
{"formula": "Mg12Zn6Ga", "space_group": "R-3", "property": "orbital make-up of the electronic states", "method": {"name": "r²SCAN, with Löwdin's projections of the states", "program": "our DFT code", "known_error": "In our tests on 61 crystals, our DFT code and VASP agreed within 0.05 eV on a centre and 1 point on a share nine times in ten, but another choice of orbitals often changes a share by 10 to 60% of itself, and typically moves a centre by 0.1 eV, or by 0.3 for an early metal's d and 0.7 for a metal's p."}, "notes": ["Our DFT code projects the states on free atoms' orbitals, made orthogonal by Löwdin's method, and our own script averages over energy, so counts and shares are approximate.", "A shell's centre is the mean energy of the middle 80% of its filled states, over all its element's atoms, and its marks are the means around their 10% and 90% points. Its count includes its share of the bonds, so a formally empty shell has one too.", "In our tests against measurement (in arXiv:1505.05245 and arXiv:2007.11150), r²SCAN put the d states of Zn and Cd 1.6 to 3.2 eV too high.", "Energies are from the Fermi level, and states are counted down to −17 eV. A shell may have gaps between its marks, so its centre is a mean and needn't be a level. Weight in a distant band can pull a mark far out, and the centre too.", "Densities of states are of both spins, and are converged to about 5%, except beside narrow peaks and in dips. Those at the Fermi level are averaged over about 0.1 eV, so beside a steep edge they take in its tail."], "caution": "Some of these results are doubtful; see the notes after them.", "values": {"filled_shells": {"Zn 3d": {"electrons_per_atom": 10.0, "centre_eV": -7.52, "lower_mark_eV": -7.7, "upper_mark_eV": -7.3}, "Ga 4s": {"electrons_per_atom": 1.7, "centre_eV": -6.22, "lower_mark_eV": -8.2, "upper_mark_eV": -2.3}, "Ga 4p": {"electrons_per_atom": 3.8, "centre_eV": -2.62, "lower_mark_eV": -5.2, "upper_mark_eV": -0.6}}, "states_at_the_fermi_level_per_eV_per_atom": 0.34, "mean_states_per_eV_per_atom_in_ranges_from_the_fermi_level": {"−1.5 to 0 eV": 0.34, "−0.3 to 0 eV": 0.33, "0 to 0.3 eV": 0.33, "0 to 1.5 eV": 0.35}, "shares_at_the_fermi_level_percent": {"Ga 4p": 8, "Ga 4s": 1, "Zn 3d": 1, "the rest": 90}, "states_at_the_fermi_level_per_eV_per_atom_of_its_element": {"Zn 3d": 0.006, "Ga 4s": 0.05, "Ga 4p": 0.53}}, "structure": {"cell": {"a": 12.956, "c": 7.36}, "sites": [["Mg", "18f", 0.0071, 0.1383, 0.665], ["Mg", "18f", 0.0657, 0.5626, 0.6715], ["Zn", "18f", 0.0322, 0.2804, 0.3307], ["Ga", "3a", 0, 0, 0]], "relaxed_in": "r²SCAN", "starting_structure": "a calculated one from the Alexandria database"}, "ground_state": {"method": "r²SCAN", "program": "our DFT code", "energy_above_hull_meV_per_atom": 85, "magnetic_order": "none"}, "notes_on_the_results": {"notes": ["Within 1.5 eV of the Fermi level the density of states, per eV and atom and averaged over about 0.1 eV, is highest (0.40) at +1.45 eV. Within 1.5 eV of the Fermi level it is lowest (0.31) at the lower end of that range.", "The rest of the states lies in shells that aren't named, such as most elements' outer s, or in no orbital, as between the atoms. At the Fermi level it is so large that the named shells are a poor description. Most metals' empty p shells aren't projected on, so their neighbours' counts and shares take in part of that weight."]}, "run_times": {"this_property": ["Our DFT code, r²SCAN single point with density of states (19 atoms, 6×6×6 k-mesh, 11×11×11 k-mesh for the density of states): 80 s on 16 vCPUs (Intel Xeon)."]}}